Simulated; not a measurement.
{"formula": "Nb6CS2", "space_group": "P2_1/c", "property": "plasma frequency and Fermi velocity", "method": {"name": "r²SCAN", "program": "The DFT code and BoltzTraP2 26.3.1", "known_error": "In our tests on 28 metals, its plasma frequencies missed the measured ones by 13% in the median and were mostly too high, most of all in the magnets Fe and FeSn, at 1.7 and 2.6 times the measured."}, "notes": ["BoltzTraP2 interpolated the bands from 1552 irreducible k-points. The sums over the Fermi surface are at 300 K, without spin–orbit coupling. The plasma frequency is Drude's, unscreened. All electrons are taken to have one mean free path λ, which isn't calculated. Correlations that make electrons heavier are left out."], "structure": {"cell": {"a": 5.585, "b": 6.059, "c": 9.627, "beta": 122.1}, "sites": [["Nb", "4e", 0.0838, 0.034, 0.2495], ["Nb", "4e", 0.2274, 0.685, 0.0707], ["Nb", "4e", 0.3903, 0.1863, 0.0576], ["C", "2a", 0, 0, 0], ["S", "4e", 0.3274, 0.1203, 0.7643]], "relaxed_in": "r²SCAN", "starting_structure": "a calculated one from the Alexandria database"}, "values": {"plasma_frequency_eV": 2.48, "rms_fermi_velocity_1e5_m_per_s": 2.83, "resistivity_times_mean_free_path_1e-16_ohm_m2": 24.3, "lowest_plasma_frequency_eV": 2.2, "highest_plasma_frequency_eV": 2.72, "resistivity_times_mean_free_path_along_best_axis_1e-16_ohm_m2": 20.6, "resistivity_times_mean_free_path_along_worst_axis_1e-16_ohm_m2": 28.9}, "ground_state": {"method": "r²SCAN", "program": "dft", "energy_above_hull_meV_per_atom": 111, "magnetic_order": "none"}, "notes_on_the_results": {"notes": ["The plasma frequency is 2.72 eV along b, 2.49 at 10° from c and 2.20 at 10° from the normal to the bc plane, with a root mean square of 2.48. On their own k-mesh, these sums have 0.45 states per eV and atom at the Fermi level.", "The resistivity times λ is 20.6 × 10⁻¹⁶ Ω m² along b, 24.7 at 11° from c and 28.9 at 11° from the normal to the bc plane, with a harmonic mean of 24.3."]}, "run_times": {"this_property": ["r²SCAN single point with band energies, 8 runs (18 atoms, 168 k-points): from 15 s (bands at 320 k-points) to 72 s (bands at 776 k-points) on 16 vCPUs, summing to 5.1 min.", "BoltzTraP2, band interpolation and Boltzmann transport, 4 runs (18 atoms, 11 bands): from 3 s (90 irreducible k-points) to 12 s (1,552 irreducible k-points) on 4 vCPUs (AMD EPYC), summing to 23 s.", "Together these used 84 vCPU-minutes."]}}